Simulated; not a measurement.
{"fragment": "Ti(CH3CH(CH2)O)", "formula": "TiC3H6O", "face": "C54-TiSi₂(131)", "about": "Part of a network of reactions for the thermal atomic layer deposition of TiSi2 on itself. The slab was cut from the crystal at rev-vdW-DF2's lattice (a = 4.805, b = 8.267, c = 8.541 Å), and is 7.5 Å thick, with its lowest 50% of atoms held and Si and Ti outermost. In rev-vdW-DF2 its surface energy is 10% above that of the lowest face that was tried, (111), at chemical potentials midway between those of the film's equilibria with its two neighbouring solids. In rev-vdW-DF2's tests of this slab with Cl, CO and an adatom, a finer k-mesh than the energies' moved an energy of adsorption by up to 0.01 eV (0.8%), a wider cell (where the site was the same) by 0.008 eV (0.5%), and more held layers by 0.01 eV (0.7%), where the percentages are of those energies' mean size. By rev-vdW-DF2's static energies this ending would take up more Si even at the film's Si-poor limit, so a lone fragment here binds to a face that would probably be partly covered. The film is taken to be this form of the crystal, though it may grow in another, or be amorphous.", "method": "Plane-wave PAW DFT. rev-vdW-DF2 made the structures and vibrations, from starts that learned potentials proposed, and r²SCAN+rVV10, optB88-vdW and RPBE are single points on those structures. optB88-vdW is close kin to rev-vdW-DF2, so their agreement shows little, and RPBE has no dispersion, so it binds large fragments too weakly. A star marks what is adsorbed. Each fragment is alone in its cell on a clean face, where a film that grows is crowded and rough. Energies are electronic, with no zero-point energy unless they say so. The slab is Ti24Si48, with its lowest 36 atoms held, in a cell of 1.11 nm² by 25 Å, with a dipole correction. Its k-mesh is 2×2 shifted for structures and 3×3 shifted for energies, which are extrapolated from a Gaussian smearing of 0.2 eV. Each energy had a search for lower electronic states. rev-vdW-DF2's also tested for a magnet, and the other methods have spin only where it found one. Free molecules and solids were relaxed in rev-vdW-DF2 too, in cells and meshes of their own, and each method has one cutoff for them and the slab. Atoms count as bonded within 1.22 times the sum of their covalent radii plus 0.1 Å, and hollows of different stacking aren't told apart. Wavenumbers are with the slab held still, so by the reduced mass the stretch of a bond to one of its atoms is too low, by up to about half where that atom is much the lighter.", "search": "The learned potential PET-MAD relaxed 112 starts, which were made by docking it at random sites. It then tried 96 changes to the lowest. Another learned potential relaxed 144 more starts. DFT relaxed 5 of the proposed structures.", "known_errors": ["Against 9 binding energies of H, O and small molecules on Ru, Rh and Ir, derived from measurements, the mean absolute error was 0.33 eV (29% of the mean size) in rev-vdW-DF2, 0.49 (43%) in r²SCAN+rVV10, 0.33 (29%) in optB88-vdW and 0.29 (25%) in RPBE. In rev-vdW-DF2, all of them were too strong. RPBE's error is mostly that of NH₃ and two alkanes, which it binds too weakly or not at all. In rev-vdW-DF2, 7 differences between them of over 0.2 eV (0.61 on average) were 25% off, and 100% had the right sign. So rev-vdW-DF2 missed our pass mark (0.2 eV and 25%, with differences under 50% off and 85% right in sign). Trends between faces are barely tested. No measured case had a halogen, a precursor or a large ligand, or was on Mo or a compound.", "In all 26 whole reactions that were checked against tabulated enthalpies (of metal halides, carbonyls and RuO₄), all four methods put the way from the gaseous precursor to the film too far uphill, by a mean 1.6 to 1.9 eV a molecule (47% to 57% of the mean size). Their spread doesn't show this error, and how it's shared among the steps is unknown.", "A random 75 early fragments were searched again, about three times as hard and from another seed. In rev-vdW-DF2 that found a state over 0.1 eV lower (3% of a mean formation energy) in 6 of them, by at most 0.8 eV. The larger ones among them had had about 50 to 65 starts on PET-MAD, where later ones have 112."], "formation_energy_eV": {"reaction": "Ti(solid) + 3 CH4(g) + H2O(g) → Ti(CH3CH(CH2)O)* + 4 H2(g)", "rev-vdW-DF2": 0.44, "r²SCAN+rVV10": 0.46, "optB88-vdW": 0.26, "RPBE": 1.55, "range": "1.29 eV, 190% of their mean size (0.20 eV without RPBE)", "signs": "agree"}, "in_rev-vdW-DF2": {"bonded": "Ti to 3 Si and 2 Ti; O to 1 Ti", "bonds_to_the_slab_Å": {"Ti1–Si(s)": [2.53, 2.59, 2.73], "Ti1–Ti(s)": [2.87, 3.08], "O11–Ti(s)": [1.92]}, "own_bonds_Å": {"Ti1–C2": 2.13, "Ti1–C5": 2.58, "C2–C5": 1.51, "C5–C7": 1.51, "Ti1–O11": 1.98, "C5–O11": 1.52}, "bader_charge_e": 0.32, "bader_charges_e": {"Ti1": 1.39, "C2": -0.42, "C5": 0.35, "C7": 0.03, "O11": -1.1}, "work_function_eV": {"clean": 4.38, "with_it": 4.03}, "d_band_centre_of_the_bonded_atoms_when_clean_eV": 0.95, "moment_of_the_cell_μB": 0.56, "largest_move_of_a_slab_atom_Å": 0.18, "wavenumbers_cm-1": "59 75 105 134 172 184 211 258 332 382 432 458 490 579 644 837 904 933 995 1090 1151 1255 1302 1358 1380 1428 1436 2934 2951 2968 3004 3018 3030", "poses_and_their_eV_above_it_on_the_structures_mesh": [["Ti to 3 Si and 2 Ti; O to 1 Ti", 0.0], ["Ti to 3 Si and 2 Ti; C to 1 Si; O to 1 Ti", 0.02], ["Ti to 3 Si and 2 Ti; C to 1 Ti", 0.09], ["Ti to 3 Si and 2 Ti; C to 1 Si and 1 Ti; H to 1 Ti; O to 1 Ti", 0.14]], "structure_Å": "Ti1 0.00 0.00 1.50; C2 0.33 -0.38 3.57; H3 -0.25 0.27 4.24; H4 0.22 -1.44 3.86; C5 1.77 0.04 3.37; H6 2.02 0.95 3.94; C7 2.81 -1.03 3.56; H8 3.81 -0.68 3.24; H9 2.85 -1.32 4.62; H10 2.56 -1.93 2.97; O11 1.86 0.52 1.93; Si(s) 0.88 -1.13 -0.65; Si(s) -1.88 0.11 -0.47; Si(s) -0.29 2.06 0.05; Ti(s) -1.26 -2.34 -0.07; Ti(s) 2.36 0.84 0.10"}, "run_times": ["a search for a fragment's poses with the learned potential PET-MAD (83 atoms): 606 s on 16 vCPUs (AMD EPYC).", "relaxations with a learned potential, and not DFT (83 atoms): 23 s on one shared H100.", "rev-vdW-DF2 relaxation of a slab, 6 runs (72 to 83 atoms): 31 to 500 s each on 16 vCPUs (AMD EPYC, Intel Xeon).", "rev-vdW-DF2 single point on a slab, with a search for lower electronic states, 4 runs (72 to 83 atoms): 14 to 875 s each on 16 vCPUs (AMD EPYC, Intel Xeon).", "r²SCAN+rVV10 single point on a slab, with a search for lower electronic states, 2 runs (72 to 83 atoms): 104 to 958 s each on 16 vCPUs (AMD EPYC, Intel Xeon).", "optB88-vdW single point on a slab, with a search for lower electronic states, 2 runs (72 to 83 atoms): 31 to 254 s each on 16 vCPUs (AMD EPYC).", "RPBE single point on a slab, with a search for lower electronic states, 2 runs (72 to 83 atoms): 40 to 481 s each on 16 vCPUs (Intel Xeon).", "rev-vdW-DF2 force constants of an adsorbate by finite differences in the DFT code, 2 runs (83 atoms): 1,110 to 2,171 s each on 16 vCPUs (Intel Xeon)."]}